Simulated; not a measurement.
{"formula": "MgPd2Zn2", "space_group": "P4/mbm", "property": "optical response and colour of a metal", "method": {"name": "r²SCAN", "program": "dft", "known_error": "In our tests on 21 metals, its reflectance near 633 nm missed the measured one by 4 percentage points in the median, but by 19 to 28 in copper, TiN and AuAl₂, and in an earlier test by 38 in VN."}, "notes": ["The spectrum is that of independent particles, without local fields or spin–orbit coupling. The free electrons' damping isn't calculated, but taken as 0.1 eV. The transitions between bands are smeared by 0.1 eV, and their lifetimes, which would smooth peaks and dips, are left out.", "The lowest plasmon is taken as the first energy at which ε₁ rises through zero with an ε₂ under 2, or under 5 if that zero is sharp. The strongest peak of energy loss can lie far higher. Over 8 eV ε₁ often grazes zero, so the plasmon can be many eV wide, and another zero could have counted. Its energy hasn't been tested against measurement."], "values": {"unscreened_plasma_energy_of_free_electrons_eV": 6.24, "least_unscreened_plasma_energy_over_polarisations_eV": 5.45, "polarisation_of_plasmon_and_onset": "across c", "lowest_plasmon_eV": 13.94, "interband_onset_eV": null, "reflectance_percent": {"450 nm": 54, "550 nm": 57, "633 nm": 57, "650 nm": 58}, "permittivity_at_633_nm": {"ε1": -7.7, "ε2": 8.9}, "interband_ε2": {"0.5 eV": 52, "0.75 eV": 38, "1 eV": 24, "1.25 eV": 15, "1.5 eV": 16, "2 eV": 8.3, "3 eV": 7.8, "5 eV": 5.4}, "plasmonic_quality_−ε1/ε2_at_633_nm": 0.87, "colour_CIELAB": {"L*": 80, "a*": -2, "b*": 2, "C*": 3}, "sunlight_absorbed_by_an_opaque_piece_percent": 33, "daylight_through_a_10_nm_film_percent": 33, "width_of_hyperbolic_range_eV": 0.03, "absorption_of_a_small_sphere_in_water_um2_per_um3": {"400 to 700 nm": 22, "700 to 1350 nm": 6.9}, "mean_interband_ε2_from_800_to_2500_nm": 26}, "structure": {"cell": {"a": 7.233, "c": 2.913}, "sites": [["Mg", "2a", 0, 0, 0], ["Pd", "4h", 0.1726, 0.6726, 0.5], ["Zn", "4g", 0.3752, 0.8752, 0]], "relaxed_in": "r²SCAN", "starting_structure": "a calculated one from the Alexandria database"}, "ground_state": {"method": "r²SCAN", "program": "dft", "energy_above_hull_meV_per_atom": 48, "magnetic_order": "none"}, "notes_on_the_results": {"notes": ["A reflectance is a flat surface's at normal incidence, and the colour is that of its mirror reflection in daylight. They and ε are means over polarisations. The film is free-standing, and the sunlight is AM1.5G. The sphere is far smaller than the wavelength, and a value for a range is a mean over photon energy.", "The crystal is so anisotropic that the film is calculated from the whole tensor of ε, and not from its mean. The film's value is the daylight that passes through flat grains which are much wider than the wavelength, averaged over all their orientations, for unpolarised light that falls face on. A single crystal 10 nm thick would pass 29 to 37%, depending on its orientation. A film whose grains are far smaller than its thickness would pass 34%, by Bruggeman's effective medium. We haven't tested either model of the grains against a measured film, and grains of a size between them can give a value outside both.", "The free electrons' plasma energy is 6.24 eV (6.6 across c and 5.4 along c). The plasmon is given for light polarised across c, where the crystal conducts best. That polarisation's ε₁ first rises through zero at 6.81 eV, but with an ε₂ of 3.2 that is too damped to count as a plasmon. With such a loss a zero counts only if its width is under a fifth of its energy, and this one's width is 5.05 eV. The lowest zero that is sharp, or has little loss, is the plasmon at 13.94 eV.", "Up to 8 eV, the mean ε₂ of the transitions between bands has a local peak of 12 at 2.4 eV. For light polarised across c, the ε₂ of the transitions between bands is already over 1 at 0.3 eV, the lowest energy that is looked at, so no onset is given. A clear window, in which it stays under 1 just above the plasmon, is looked for only where the plasmon lies under 5 eV.", "At 633 nm, by axis, ε is −14 + 11i across c and 3.8 + 5.0i along c. Depending on the polarisation, it reflects 74% across c and 24% along c, a contrast of 50 points.", "Between 0.5 and 5 eV, a small sphere of it in water absorbs with its most prominent peak at 1.66 eV, where its cross-section for each volume is 14 μm² per μm³ and ε is −2.4 + 5.5i for the polarisation that absorbs most. By 5 eV that cross-section has risen further, to 92. The sphere's plasmon needs ε₁ near −3.5 and a small ε₂.", "From 1.78 eV to 4.47 eV, ε₁ is negative for one polarisation and positive for another, and that is the widest of several such stretches. But to count as hyperbolic it has to be larger in size than ε₂ in both, and no such range is 0.05 eV wide. Within that stretch it comes nearest at 2.04 eV, where ε is −11 + 11i across c and 5.7 + 5.4i along c."]}, "run_times": {"this_property": ["r²SCAN single point with independent-particle optics (10 atoms, 400 k-points, 200-point k-mesh for the optics, 140 bands, k·p interpolation between the k-points): 86 s on 4 vCPUs (AMD EPYC)."]}}